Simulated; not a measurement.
{"formula": "Ta3W", "space_group": "Pm-3n", "property": "orbital make-up of the electronic states", "method": {"name": "r²SCAN, with Löwdin's projections of the states", "program": "our DFT code", "known_error": "In our tests on 61 crystals, our DFT code and VASP agreed within 0.05 eV on a centre and 1 point on a share nine times in ten, but another choice of orbitals often changes a share by 10 to 60% of itself, and typically moves a centre by 0.1 eV, or by 0.3 for an early metal's d and 0.7 for a metal's p."}, "notes": ["Our DFT code projects the states on free atoms' orbitals, made orthogonal by Löwdin's method, and our own script averages over energy, so counts and shares are approximate.", "A shell's centre is the mean energy of the middle 80% of its filled states, over all its element's atoms, and its marks are the means around their 10% and 90% points. Its count includes its share of the bonds, so a formally empty shell has one too.", "Energies are from the Fermi level, and states are counted down to −17 eV. A shell may have gaps between its marks, so its centre is a mean and needn't be a level. Weight in a distant band can pull a mark far out, and the centre too.", "Densities of states are of both spins, and are converged to about 5%, except beside narrow peaks and in dips. Those at the Fermi level are averaged over about 0.1 eV, so beside a steep edge they take in its tail.", "The rest of the states lies in shells that aren't named, such as most elements' outer s, or in no orbital, as between the atoms. Most metals' empty p shells aren't projected on, so their neighbours' counts and shares take in part of that weight.", "These states are calculated without spin–orbit coupling, which would split Ta 5d and W 5d."], "caution": "The crystal's structure or ground state is in some doubt; see the notes after the results.", "values": {"filled_shells": {"Ta 5d": {"electrons_per_atom": 4.0, "centre_eV": -1.98, "lower_mark_eV": -4.2, "upper_mark_eV": -0.5}, "W 5d": {"electrons_per_atom": 5.0, "centre_eV": -1.93, "lower_mark_eV": -4.0, "upper_mark_eV": -0.4}}, "states_at_the_fermi_level_per_eV_per_atom": 1.22, "mean_states_per_eV_per_atom_in_ranges_from_the_fermi_level": {"−1.5 to 0 eV": 1.31, "−0.3 to 0 eV": 0.99, "0 to 0.3 eV": 0.98, "0 to 1.5 eV": 0.55}, "shares_at_the_fermi_level_percent": {"Ta 5d": 61, "W 5d": 28, "the rest": 11}, "states_at_the_fermi_level_per_eV_per_atom_of_its_element": {"Ta 5d": 1.0, "W 5d": 1.36}}, "structure": {"cell": {"a": 5.22}, "sites": [["Ta", "6c", 0.25, 0, 0.5], ["W", "2a", 0, 0, 0]], "relaxed_in": "r²SCAN", "starting_structure": "a calculated one from the Alexandria database"}, "ground_state": {"method": "r²SCAN", "program": "our DFT code", "energy_above_hull_meV_per_atom": 82, "magnetic_order": "none"}, "notes_on_the_results": {"notes": ["Within 1.5 eV of the Fermi level the density of states, per eV and atom and averaged over about 0.1 eV, is highest (1.73) at −1.40 eV. It stays above half of that from −2.38 to −0.28 eV, which reaches beyond those 1.5 eV. Within 1.5 eV of the Fermi level it is lowest (0.25) at +1.25 eV.", "The remaining notes are on the crystal's structure and ground state.", "The crystal lies 82 meV per atom above another structure of this formula, one from Alexandria in space group Immm."]}, "run_times": {"this_property": ["Our DFT code, r²SCAN single point with density of states (8 atoms, 7×7×7 k-mesh, 13×13×13 k-mesh for the density of states): 20 s on 4 vCPUs (AMD EPYC)."]}}